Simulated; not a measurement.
{"formula": "SrTiTeO6", "space_group": "P-31c", "property": "Bader charges", "method": {"name": "r²SCAN, with Bader's analysis of the density", "program": "our DFT code", "known_error": "In our tests on over 100 crystals, our DFT code's and VASP's mean charges of an element differed by 0.01 e in the median, and by about 0.3 e at most, in perchlorates, where our DFT code's match a calculation with all the electrons."}, "notes": ["A Bader charge is not an oxidation state: in a salt it's usually smaller, and in an alloy it also counts how the atoms share the space.", "Our own script averages the atoms' charges, and gives any maximum of the density on a bond between two like atoms of a non-metal or metalloid to those atoms.", "The values leave out spin–orbit coupling.", "The remaining notes are on the crystal's structure and ground state.", "In a wide-gap oxide of Ti, V, Nb, Ta, Mo or W, the gap in r²SCAN is typically 0 to 15% below the measured edge of absorption, by our tests."], "structure": {"cell": {"a": 5.198, "c": 10.709}, "sites": [["Sr", "2b", 0, 0, 0], ["Ti", "2c", "1/3", "2/3", 0.25], ["Te", "2d", "2/3", "1/3", 0.25], ["O", "12i", 0.006, 0.3852, 0.649]], "relaxed_in": "r²SCAN", "starting_structure": "a calculated one from the Alexandria database"}, "values": {"mean_charges_e": {"Sr": 1.72, "Ti": 2.35, "Te": 3.44, "O": -1.25}, "mean_basin_volumes_Å3": {"Sr": 17.7, "Ti": 6.9, "Te": 8.5, "O": 15.4}}, "ground_state": {"method": "r²SCAN", "program": "our DFT code", "energy_above_hull_meV_per_atom": 0, "magnetic_order": "none"}, "run_times": {"this_property": ["Our DFT code, r²SCAN single point with Bader charges (18 atoms, 196 k-points): 20 s on 4 vCPUs (AMD EPYC)."]}}